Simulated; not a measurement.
{"step": "SiBr2Cl* → SiBrCl* + Br*", "face": "Mo₃Si(110)", "about": "Part of a network of reactions for the thermal atomic layer deposition of Mo3Si on itself. The slab was cut from the crystal at rev-vdW-DF2's lattice (a = 4.891 Å), and is 6.7 Å thick, with its lowest 44% of atoms held and Si outermost. In rev-vdW-DF2 it had the lowest surface energy of 15 endings of 5 low-index faces that aren't polar, each in its smallest cell, at chemical potentials midway between those of the film's equilibria with its two neighbouring solids. In rev-vdW-DF2's tests of this slab with Cl, CO and an adatom, a finer k-mesh than the energies' moved an energy of adsorption by up to 0.008 eV (0.5%), a wider cell (where the site was the same) by 0.005 eV (0.3%), and more held layers by 0.05 eV (3.1%), where the percentages are of those energies' mean size.", "method": "Plane-wave PAW DFT in our DFT code. rev-vdW-DF2 made the structures and vibrations, from starts that learned potentials proposed, and r²SCAN+rVV10, optB88-vdW and RPBE are single points on those structures. optB88-vdW is close kin to rev-vdW-DF2, so their agreement shows little, and RPBE has no dispersion, so it binds large fragments too weakly. A star marks what is adsorbed. Each fragment is alone in its cell on a clean face, where a film that grows is crowded and rough. Energies are electronic, with no zero-point energy unless they say so. The slab is Mo48Si24, with its lowest 32 atoms held, in a cell of 1.35 nm² by 22.5 Å, with a dipole correction. Its k-mesh is 2×2 shifted for structures and 3×3 shifted for energies, which are extrapolated from a Gaussian smearing of 0.2 eV. Each energy had a search for lower electronic states. rev-vdW-DF2's also tested for a magnet, and the other methods have spin only where it found one. Wavenumbers are with the slab held still, so by the reduced mass the stretch of a bond to one of its atoms is too low, by up to about half where that atom is much the lighter. Reactants and products are each at their lowest found, and apart, from runs that aren't among those timed here. Atoms count as bonded within 1.22 times the sum of their covalent radii plus 0.1 Å, and hollows of different stacking aren't told apart.", "search": "The learned potential PET-MAD began 18 scans and 40 guesses with the bonds half made, and refined the lowest, which it also tried at 24 other places. Another learned potential climbed from 32 copies of the lowest tops. DFT tried 3 of the lowest paths, and a lower one may exist. Moves between sites and conformers are taken to be faster than the step. One calculator jumped between all these structures, which is the likely cause of any warning on its trajectory's energy.", "known_errors": ["Against 15 barriers of small molecules on Ru, Rh, Ir and NiAl, derived from measurements (three are those of functionals that match molecular beams, one of them RPBE), the mean absolute error was 0.41 eV (46% of the mean size) in rev-vdW-DF2, 0.50 (55%) in r²SCAN+rVV10, 0.35 (39%) in optB88-vdW and 0.16 (18%) in RPBE. On average rev-vdW-DF2 put the 7 from the gas 0.56 eV (77%) too low, the 5 splittings on the surface 0.29 eV (31%) too low and the 3 recombinations 0.28 eV (22%) too high. In rev-vdW-DF2, 29 differences between them of over 0.2 eV (0.87 on average) were 58% off, and 86% had the right sign. So rev-vdW-DF2 missed our pass mark (0.2 eV and 25%, with differences under 50% off and 85% right in sign). RPBE met it. Trends between faces are barely tested. No measured case had a halogen, a precursor or a large ligand, or was on Mo or a silicide.", "A random 162 steps were searched again on PET-MAD alone, about three times as hard and from another seed. In rev-vdW-DF2 its top was over 0.1 eV lower (about 14% of a typical barrier) in 24, and that much higher in 11. Only 10 of the lower ones were converged saddles that lead to the products, and those were at most 0.5 eV lower.", "As a test of the program alone, VASP made r²SCAN+rVV10 single points on the same structures for 1099 steps of smaller fragments without spin. Its barriers differed from our DFT code's by a mean 0.004 eV (0.6% of their mean size), and by at most 0.03."], "outcome": "The top is a saddle that was converged on DFT's forces, with a negative curvature along its mode. DFT relaxations from its two sides gave the structures before and after it. Those could stop at 0.05 eV/Å, so either may be a shelf and no true minimum.", "top_above_the_reactants_eV": {"rev-vdW-DF2": 0.2, "r²SCAN+rVV10": 0.23, "optB88-vdW": 0.22, "RPBE": 0.24, "range": "0.04 eV, 18% of their mean size (0.03 eV without RPBE)"}, "reaction_energy_eV": {"rev-vdW-DF2": 0.03, "r²SCAN+rVV10": 0.0, "optB88-vdW": 0.06, "RPBE": 0.0, "range": "0.06 eV, of values near zero (0.06 eV without RPBE)", "signs": "too near zero to tell"}, "rates": {"about": "By transition-state theory, at kT/h over the highest in free energy of the top and the two sides, with no tunnelling, diffusion or count of equivalent paths. Where two fragments meet, a constant is per site, and is to be multiplied by both coverages. The adsorbate's atoms vibrate harmonically on a rigid slab, with imaginary modes and those under 50 cm⁻¹ raised to that, which understates the entropy of what is loosely bound.", "°C": [200, 300, 400], "forward": {"rev-vdW-DF2_zero_point_change_to_the_top_eV": -0.01, "rev-vdW-DF2_prefactor_over_the_top_at_300_°C_per_s": "4.4e+12", "log10_rate_constant_per_s": {"rev-vdW-DF2": [10.6, 10.9, 11.2], "r²SCAN+rVV10": [10.3, 10.7, 11.0], "optB88-vdW": [10.4, 10.8, 11.1], "RPBE": [10.2, 10.7, 11.0], "range": [0.4, 0.2, 0.2], "range_without_RPBE": [0.3, 0.2, 0.2]}}, "backward": {"rev-vdW-DF2_zero_point_change_to_the_top_eV": -0.01, "rev-vdW-DF2_prefactor_over_the_top_at_300_°C_per_s": "3.4e+12", "log10_rate_constant_per_s": {"rev-vdW-DF2": [10.8, 11.1, 11.3], "r²SCAN+rVV10": [10.1, 10.6, 10.9], "optB88-vdW": [10.9, 11.2, 11.4], "RPBE": [10.1, 10.5, 10.8], "range": [0.8, 0.7, 0.6], "range_without_RPBE": [0.8, 0.6, 0.5]}}}, "in_rev-vdW-DF2": {"apart": {"SiBr2Cl*": "Si to 1 Mo and 1 Si; Br to 1 Mo (×2)", "Br*": "Br to 1 Mo and 1 Si", "SiBrCl*": "Si to 1 Mo and 1 Si; Br to 1 Mo"}, "along_the_path": {"before": {"eV_against_the_top_on_the_structures_mesh": -0.21, "parting_Si2–Br3_Å": 2.44, "bonded": "Si to 1 Mo and 1 Si; Br to 1 Mo (×2)"}, "top": {"eV_against_the_top_on_the_structures_mesh": 0.0, "parting_Si2–Br3_Å": 3.11, "bonded": "Si to 1 Mo and 1 Si; Br to 1 Mo and 1 Si; Br to 1 Mo"}, "after": {"eV_against_the_top_on_the_structures_mesh": -0.1, "parting_Si2–Br3_Å": 3.65, "bonded": "Si to 1 Mo and 1 Si; Br to 1 Mo and 1 Si; Br to 1 Mo"}}, "at_the_top": {"bonds_to_the_slab_Å": {"Si2–Mo(s)": [2.4], "Si2–Si(s)": [2.78], "Br3–Mo(s)": [2.74], "Br3–Si(s)": [2.85], "Br4–Mo(s)": [2.82]}, "own_bonds_Å": {"Cl1–Si2": 2.07, "Si2–Br4": 2.36}, "bader_charge_e": -0.57, "bader_charges_e": {"Cl1": -0.71, "Si2": 1.2, "Br3": -0.49, "Br4": -0.56}, "work_function_eV": {"clean": 4.7, "with_it": 4.97}, "d_band_centre_of_the_bonded_atoms_when_clean_eV": -0.28, "largest_move_of_a_slab_atom_Å": 0.13, "wavenumbers_cm-1": "75i 29 47 52 67 99 109 117 141 188 342 530", "structure_Å": "Cl1 0.00 0.00 3.55; Si2 0.46 0.95 1.78; Br3 3.54 1.20 2.14; Br4 0.10 3.21 2.34; Mo(s) 0.73 0.31 -0.52; Si(s) -1.68 1.14 0.02; Mo(s) 3.89 0.54 -0.50; Si(s) 2.28 2.46 -0.08; Mo(s) -0.09 3.34 -0.48"}}, "run_times": ["a search for a fragment's poses with the learned potential PET-MAD (76 atoms): 447 s on 16 vCPUs (AMD EPYC).", "a search for a step's saddles with the learned potential PET-MAD (76 atoms): 416 s on 16 vCPUs (AMD EPYC).", "rev-vdW-DF2 search for a saddle and its ends in our DFT code, with the learned potential PET-MAD choosing the steps (76 atoms): 938 s on 16 vCPUs (AMD EPYC).", "rev-vdW-DF2 relaxation of a slab in our DFT code (72 atoms): 31 s on 16 vCPUs (AMD EPYC).", "rev-vdW-DF2 single point on a slab in our DFT code, with a search for lower electronic states, 3 runs (72 to 76 atoms): 19 to 352 s each on 16 vCPUs (AMD EPYC).", "r²SCAN+rVV10 single point on a slab in our DFT code, with a search for lower electronic states, 2 runs (72 to 76 atoms): 95 to 205 s each on 16 vCPUs (AMD EPYC).", "optB88-vdW single point on a slab in our DFT code, with a search for lower electronic states, 2 runs (72 to 76 atoms): 30 to 67 s each on 16 vCPUs (AMD EPYC).", "RPBE single point on a slab in our DFT code, with a search for lower electronic states, 2 runs (72 to 76 atoms): 39 to 51 s each on 16 vCPUs (AMD EPYC).", "searches for saddles and their ends with a learned potential, and not DFT (76 atoms): 16 s on one shared H100.", "rev-vdW-DF2 force constants of an adsorbate by finite differences in our DFT code (76 atoms): 410 s on 16 vCPUs (AMD EPYC)."]}